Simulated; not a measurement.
{"formula": "Y3AlGe3", "space_group": "Cmcm", "property": "optical response and colour of a metal", "method": {"name": "r²SCAN", "program": "dft", "known_error": "In our tests on 21 metals, its reflectance near 633 nm missed the measured one by 4 percentage points in the median, but by 19 to 28 in copper, TiN and AuAl₂, and in an earlier test by 38 in VN."}, "notes": ["The spectrum is that of independent particles, without local fields or spin–orbit coupling. The free electrons' damping isn't calculated, but taken as 0.1 eV. The transitions between bands are smeared by 0.1 eV, and their lifetimes, which would smooth peaks and dips, are left out.", "A reflectance is a flat surface's at normal incidence, and the colour is that of its mirror reflection in daylight. They and ε are means over polarisations. The film is free-standing and has that mean ε, and the sunlight is AM1.5G. The sphere is far smaller than the wavelength, and a value for a range is a mean over photon energy. The dip is the lowest clear local minimum from 390 to 750 nm, and its place is only rough.", "The lowest plasmon is taken as the first energy at which ε₁ rises through zero with an ε₂ under 2, or under 5 if that zero is sharp. The strongest peak of energy loss can lie far higher. Over 8 eV ε₁ often grazes zero, so the plasmon can be many eV wide, and another zero could have counted. Its energy hasn't been tested against measurement."], "values": {"unscreened_plasma_energy_of_free_electrons_eV": 3.12, "least_unscreened_plasma_energy_over_polarisations_eV": 2.71, "polarisation_of_plasmon_and_onset": "along c", "lowest_plasmon_eV": 15.18, "interband_onset_eV": null, "reflectance_percent": {"450 nm": 47, "550 nm": 46, "633 nm": 51, "650 nm": 52}, "permittivity_at_633_nm": {"ε1": 3.5, "ε2": 19}, "dip_in_reflectance": {"wavelength_nm": 490, "reflectance_percent": 45}, "interband_ε2": {"0.5 eV": 36, "0.75 eV": 18, "1 eV": 16, "1.25 eV": 18, "1.5 eV": 21, "2 eV": 19, "3 eV": 16, "5 eV": 9.8}, "colour_CIELAB": {"L*": 74, "a*": 3, "b*": 1, "C*": 3}, "sunlight_absorbed_by_an_opaque_piece_percent": 50, "daylight_through_a_10_nm_film_percent": 27, "width_of_hyperbolic_range_eV": 0.0, "absorption_of_a_small_sphere_in_water_um2_per_um3": {"400 to 700 nm": 13, "700 to 1350 nm": 5.0}, "mean_interband_ε2_from_800_to_2500_nm": 20}, "structure": {"cell": {"a": 4.147, "b": 10.627, "c": 13.772}, "sites": [["Y", "4c", 0, 0.0183, 0.25], ["Y", "8f", 0, 0.3024, 0.1005], ["Al", "4a", 0, 0, 0], ["Ge", "4c", 0, 0.7447, 0.25], ["Ge", "8f", 0, 0.4091, 0.602]], "relaxed_in": "r²SCAN", "starting_structure": "a guess, made by putting other elements into another crystal's structure, and relaxing or resizing it with learned potentials"}, "ground_state": {"method": "r²SCAN", "program": "dft", "energy_above_hull_meV_per_atom": 6, "magnetic_order": "none"}, "notes_on_the_results": {"notes": ["The free electrons' plasma energy is 3.12 eV (2.7 along a, 3.2 along b and 3.4 along c). The plasmon is given for light polarised along c, where the crystal conducts best. That polarisation's ε₁ first rises through zero at 0.86 eV, but with an ε₂ of 24 that is too damped to count as a plasmon. The lowest zero that is sharp, or has little loss, is the plasmon at 15.18 eV.", "Up to 8 eV, the mean ε₂ of the transitions between bands has a local peak of 23 at 1.7 eV. For light polarised along c, the ε₂ of the transitions between bands is already over 1 at 0.3 eV, the lowest energy that is looked at, so no onset is given. A clear window, in which it stays under 1 just above the plasmon, is looked for only where the plasmon lies under 5 eV.", "At 633 nm, by axis, ε is 10 + 17i along a, 1.5 + 19i along b and −1.2 + 21i along c. Depending on the polarisation, it reflects 46% along a, 52% along b and 56% along c, a contrast of 10 points.", "The absorption of a small sphere of it in water has no strong, clear peak between 0.5 and 5 eV, but rises to 55 μm² per μm³ by 5 eV. The sphere's plasmon needs ε₁ near −3.5 and a small ε₂.", "From 3.14 eV to 4.30 eV, ε₁ is negative for one polarisation and positive for another, and that is the widest of several such stretches. But to count as hyperbolic it has to be larger in size than ε₂ in both, and no such range is 0.05 eV wide. Within that stretch it comes nearest at 3.40 eV, where ε is 5.1 + 17i along a, 2.2 + 14i along b and −2.1 + 14i along c."]}, "run_times": {"this_property": ["r²SCAN single point with independent-particle optics (14 atoms, 192 k-points, 196 bands, k·p interpolation between the k-points): 4.7 min on 4 vCPUs (AMD EPYC)."]}}